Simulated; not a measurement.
{"formula": "SrAu2As4", "space_group": "Fddd", "property": "electric field gradients and quadrupole couplings", "method": {"name": "r²SCAN+rVV10", "program": "dft", "known_error": "These runs use's own PAW data, which differ from the ground state's."}, "notes": ["The gradients are for atoms at rest. Vzz is the tensor's principal value of largest size. A coupling is the size of eQVzz/h, for the isotope's tabulated quadrupole moment Q (Stone, IAEA, INDC(NDS)-0833, 2021).", "Spin–orbit coupling is left out, which can move the gradients at and beside Au. In our tests it moved some heavy elements' by next to nothing, and Bi's in Bi₂Se₃ by over half."], "caution": "Some of these results are doubtful; see the notes after them.", "structure": {"origin_choice": 2, "cell": {"a": 6.34, "b": 9.477, "c": 22.611}, "sites": [["Sr", "8a", 0.125, 0.125, 0.125], ["Au", "16g", 0.125, 0.125, 0.2989], ["As", "32h", 0.0426, 0.0067, 0.5526]], "relaxed_in": "r²SCAN+rVV10", "starting_structure": "a calculated one, made by putting other elements into a structure from the Materials Project or the Crystallography Open Database and relaxing it with the learned potential PET-OMat"}, "values": {"sites": {"Sr": {"Vzz_1e21_V_per_m2": -4.03, "asymmetry": 0.5, "isotope": "87Sr", "quadrupole_coupling_size_MHz": 29.8, "highest_NQR_line_MHz": 4.86}, "Au": {"Vzz_1e21_V_per_m2": -64.5, "asymmetry": 0.15, "Vzz_axis": "towards a neighbouring As", "isotope": "197Au", "quadrupole_coupling_size_MHz": 853, "highest_NQR_line_MHz": 428}, "As": {"Vzz_1e21_V_per_m2": -18.3, "asymmetry": 0.46, "isotope": "75As", "quadrupole_coupling_size_MHz": 138, "highest_NQR_line_MHz": 71.1}}}, "ground_state": {"method": "r²SCAN+rVV10", "program": "dft", "energy_above_hull_meV_per_atom": 44, "magnetic_order": "none"}, "notes_on_the_results": {"notes": ["Among the atoms of Au, Vzz lies along 2 different directions.", "By Löwdin's projections in the DFT code, Au's d orbitals hold 9.66 electrons, and dxy + dx²−y² − (dxz + dyz)/2 − dz² is +0.19, with z along the axis of Vzz. These counts move charge from anions to cations, so they compare only between sites with like neighbours, and to about 0.03 electron. A positive imbalance makes Vzz more positive, but uneven p orbitals, which aren't counted, often outweigh it.", "The gradient at Au is less sure than the known error says. Those of linear gold(I) were 11 to 38% too small, and those of square-planar gold(III) up to 1.9 mm/s off, most of all where the measured one is near zero.", "At Sr and As, a coarser mesh of k-points may change the gradient by up to a quarter, or by 0.04 × 10²¹ V/m² where it is small.", "The remaining notes are on the crystal's structure and ground state.", "The ground state's bands, in r²SCAN+rVV10, touch or overlap only slightly, and that functional can close a real gap."]}, "run_times": {"this_property": ["r²SCAN+rVV10 single point with electric field gradients (14 atoms, 540 k-points): 2.5 min on 4 vCPUs (Intel Xeon).", "r²SCAN+rVV10 single point with electric field gradients on a coarser k-mesh as a check (14 atoms, 297 k-points): 37 s on 4 vCPUs (Intel Xeon).", "r²SCAN+rVV10 single point (14 atoms, 297 k-points): 31 s on 16 vCPUs (Intel Xeon).", "Together these used 21 vCPU-minutes."]}}